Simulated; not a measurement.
{"formula": "Ca6MgAl", "space_group": "I4/mmm", "property": "relaxed structure and formation energy", "method": {"name": "r²SCAN", "program": "dft", "known_error": "On alloys and other crystals with few anions or none in our tests, it missed measured formation enthalpies by 0.05 eV per atom and volumes by 1.5% on average. Its competing phases and elements may have used any of our builds. Put on one zero, their energies agreed within 0.13 meV per atom in nine of ten, but about one magnetic run in fifty ended in another state."}, "notes": ["A learned potential took the relaxation's first steps, and DFT finished it. No distortion of lower symmetry was looked for, except any that an order of spins or orbitals brings, so the crystal may be unstable against one.", "The hull is built from a list of measured and predicted phases of these elements, in the same method. Most of those were relaxed by a learned potential and then loosely by DFT, which in a few left the potential's cell as it was.", "The states at the Fermi level are averaged over about 0.1 eV.", "A label such as Ca1 counts that element's sites, in the structure's order.", "The formation energy is relative to fcc Ca, hcp Mg and fcc Al.", "Our list of phases has no other structure of this formula, so none was compared."], "structure": {"cell": {"a": 5.429, "c": 19.225}, "sites": [["Ca", "4e", 0, 0, 0.2492], ["Ca", "8g", 0, 0.5, 0.0992], ["Mg", "2a", 0, 0, 0], ["Al", "2b", 0, 0, 0.5]], "relaxed_in": "r²SCAN", "before_relaxation": {"source": "a calculated one from the Alexandria database", "space_group": "I4/mmm", "cell": {"a": 5.445, "c": 18.852}, "sites": [["Ca", "4e", 0, 0, 0.2496], ["Ca", "8g", 0, 0.5, 0.0998], ["Mg", "2a", 0, 0, 0], ["Al", "2b", 0, 0, 0.5]]}}, "values": {"formation_energy_eV_per_atom": -0.073, "energy_above_hull_meV_per_atom": 36, "cohesive_energy_eV_per_atom": 2.3, "band_gap_eV": 0.0, "states_at_fermi_level_per_eV_per_atom": 0.8, "unenhanced_sommerfeld_coefficient_mJ_per_K2_per_mol_of_atoms": 1.88, "density_g_per_cm3": 1.71, "volume_Å3_per_atom": 35.41, "magnetic_order": "none", "dimensions_of_bonding": 3, "is_polar": false, "nearest_neighbours_Å": {"Ca–Al": 3.32, "Ca–Mg": 3.32, "Ca–Ca": 3.82}, "neighbours": {"Ca1": "12 Ca (4 at 3.84, 4 at 3.96 and 4 at 3.98 Å) [cuboctahedron]", "Ca2": "2 Mg at 3.32 Å, 2 Al at 3.32 Å and 9 Ca at 3.82 to 3.98 Å", "Mg": "8 Ca at 3.32 Å [cube]", "Al": "8 Ca at 3.32 Å [cube]"}, "shortest_distances_of_other_pairs_Å": {"Mg–Al": 3.84}, "lowest_mixture_of_other_formulas": [{"formula": "Ca8Al3", "space_group": "P-1", "share_of_atoms": 0.458, "formation_energy_eV_per_atom": -0.185, "structure_is_from": "the Materials Project"}, {"formula": "Ca", "share_of_atoms": 0.354}, {"formula": "CaMg2", "space_group": "P6_3/mmc", "share_of_atoms": 0.188, "formation_energy_eV_per_atom": -0.131, "structure_is_from": "the Materials Project"}], "energy_above_that_mixture_meV_per_atom": 36}, "notes_on_the_results": {"notes": ["The relaxed crystal is itself among the listed phases, one from Alexandria.", "No lower state came from starting with parallel or opposed spins."]}, "run_times": {"relaxation_and_ground_state": ["The learned potential PET-MAD, first guess at the structure, which DFT may not use (8 atoms): 10 s on 4 vCPUs (Intel Xeon).", "r²SCAN single point, 7 runs: from 7 s (8 atoms, 147 k-points, light settings) to 23 s (16 atoms, 64 k-points, spin-polarised, light settings) on 4 vCPUs (AMD EPYC), summing to 95 s.", "r²SCAN single point (16 atoms, 64 k-points, spin-polarised, light settings): 26 s on 16 vCPUs (AMD EPYC).", "r²SCAN relaxation (8 atoms, 147 k-points, 4 steps): 15 s on 4 vCPUs (AMD EPYC).", "r²SCAN relaxation (8 atoms, 392 k-points, 5 steps): 11 s on 16 vCPUs (AMD EPYC).", "r²SCAN single point with band energies (8 atoms, 147 k-points, bands at 87 k-points): 11 s on 16 vCPUs (AMD EPYC).", "Together these used 21 vCPU-minutes."]}}